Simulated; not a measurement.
{"formula": "C10H6Br2O2S3", "space_group": "P-1", "property": "band gap", "method": {"name": "HSE06, without phonons or spin–orbit coupling, but for the values that name the coupling", "program": "dft", "known_error": ""}, "notes": ["HSE06's band edges were sought on its k-mesh, at points where the ground state's bands lie at or near their edges, and where its own levels pointed to a narrower gap. So a place that symmetry doesn't fix is usually taken from those bands, and is only rough.", "Coordinates of k are in the reciprocal axes of the conventional cell."], "values": {"band_gap_eV": 3.47, "gap_type": "indirect, but nearly direct", "valence_top_at": "near k = (−0.44, 0.23, 0.03)", "conduction_bottom_at": "near k = (0.38, −0.21, 0.2)", "least_direct_gap_eV": 3.49, "least_direct_gap_at": "near k = (0.39, −0.27, 0.11)", "band_gap_with_spin_orbit_eV": 3.47}, "structure": {"cell": {"a": 5.749, "b": 10.478, "c": 10.856, "alpha": 73.03, "beta": 88.05, "gamma": 79.47}, "sites": [["C", "2i", 0.0129, 0.2881, 0.1696], ["C", "2i", 0.0512, 0.4852, 0.7055], ["C", "2i", 0.0607, 0.7268, 0.6945], ["C", "2i", 0.0763, 0.2404, 0.8083], ["C", "2i", 0.0978, 0.6185, 0.643], ["C", "2i", 0.1297, 0.6866, 0.1623], ["C", "2i", 0.145, 0.5453, 0.2225], ["C", "2i", 0.1415, 0.8425, 0.613], ["C", "2i", 0.2393, 0.8194, 0.5033], ["C", "2i", 0.3514, 0.4376, 0.2202], ["H", "2i", 0.0152, 0.1952, 0.1427], ["H", "2i", 0.1044, 0.6279, 0.897], ["H", "2i", 0.1364, 0.936, 0.637], ["H", "2i", 0.2658, 0.7312, 0.1025], ["H", "2i", 0.3982, 0.3681, 0.3164], ["H", "2i", 0.5053, 0.4792, 0.176], ["O", "2i", 0.2879, 0.4071, 0.9904], ["O", "2i", 0.4831, 0.2074, 0.1628], ["S", "2i", 0.23, 0.6589, 0.4949], ["S", "2i", 0.2532, 0.3405, 0.7095], ["S", "2i", 0.3038, 0.329, 0.1251], ["Br", "2i", 0.1847, 0.0533, 0.8628], ["Br", "2i", 0.3754, 0.9387, 0.3702]], "relaxed_in": "r²SCAN+rVV10", "starting_structure": "a measured one from the Crystallography Open Database"}, "ground_state": {"method": "r²SCAN+rVV10", "program": "dft", "energy_above_hull_meV_per_atom": 294, "band_gap_eV": 2.81, "magnetic_order": "none"}, "notes_on_the_results": {"notes": ["At their nearest, the two edges' k-points lie 0.15 Å⁻¹ apart.", "Spin–orbit coupling doesn't change the gap in r²SCAN on this structure, and so is taken not to change HSE06's."]}, "run_times": {"this_property": ["HSE06 single point with band energies (46 atoms, 16 k-points, bands at 7 k-points): 31 s on 32 vCPUs (Intel Xeon).", "r²SCAN single point, 2 runs (46 atoms): 10 s (16 k-points) and 15 s (72 k-points) on 16 vCPUs (AMD EPYC).", "r²SCAN single point with band energies, 3 runs (46 atoms, 16 k-points): from 13 s (bands at 30 k-points) to 19 s (bands at 81 k-points) on 16 vCPUs (AMD EPYC), summing to 50 s.", "r²SCAN+SOC single point with band energies (46 atoms, 16 k-points, with a search for the band edges over many further k-points): 25 s on 16 vCPUs (AMD EPYC).", "Together these used 43 vCPU-minutes.", "Of these, the runs added for a study of the band edges with spin–orbit coupling (methods run: r²SCAN, r²SCAN+SOC) used 27 vCPU-minutes.", "A calculation may also rest on runs that weren't added for it."]}}